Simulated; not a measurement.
{"formula": "SrCdBiH", "space_group": "P4/nmm", "property": "effective masses", "method": {"name": "r²SCAN without spin–orbit coupling or phonons, as the bare bands' conductivity masses, averaged over each edge's carriers at 300 K", "program": "The DFT code and BoltzTraP2 26.3.1", "known_error": "In our tests on two lead chalcogenides, of whose gaps spin–orbit coupling takes much, masses without it were about four times the measured ones or more."}, "notes": ["A carrier's mass is the harmonic mean over directions.", "The distance to the next band is the least at one k-point, among the states within 0.1 eV of the edge.", "Spin–orbit coupling splits a degenerate valence top, and can make the holes' density-of-states mass lighter.", "The remaining notes are on the crystal's structure and ground state.", "The ground state's two gaps alone don't show whether spin–orbit coupling has inverted the bands.", "Without spin–orbit coupling, the gap in r²SCAN of a compound of Pb, Bi or Po can be far wider than the real one, as it is in PbTe and Bi₂Te₃.", "With spin–orbit coupling a gap in r²SCAN is usually too narrow, unless the bands are inverted, so it needn't be nearer the real one than the gap without."], "caution": "Some of these results are doubtful; see the notes after them.", "values": {"electron_mass_mₑ": 0.21, "electron_masses_by_direction_mₑ": {"in the ab plane": 0.15, "along c": 0.93}, "electron_density_of_states_mass_mₑ": 0.3, "effective_density_of_conduction_states_at_300_K_per_cm3": 4.2e+18, "conduction_bottom_at": "Z", "distance_to_the_next_conduction_band_eV": 0.0, "hole_mass_mₑ": 0.6, "hole_masses_by_direction_mₑ": {"in the ab plane": 0.44, "along c": 2.2}, "hole_density_of_states_mass_mₑ": 1.9, "effective_density_of_valence_states_at_300_K_per_cm3": 6.5e+19, "valence_top_at": "Z", "distance_to_the_next_valence_band_eV": 0.0}, "structure": {"origin_choice": 2, "cell": {"a": 4.575, "c": 9.288}, "sites": [["Sr", "2c", 0.25, 0.25, 0.3734], ["Cd", "2a", 0.75, 0.25, 0], ["Bi", "2c", 0.25, 0.25, 0.7904], ["H", "2b", 0.75, 0.25, 0.5]], "relaxed_in": "r²SCAN", "starting_structure": "a calculated one, made by putting other elements into a structure from the Materials Project or the Crystallography Open Database and relaxing it with the learned potential PET-OMat"}, "ground_state": {"method": "r²SCAN", "program": "dft", "energy_above_hull_meV_per_atom": 0, "magnetic_order": "none"}, "notes_on_the_results": {"notes": ["Spin–orbit coupling, which is left out, takes much of HSE06's gap, so the real masses may be far from these, and even several times lighter.", "Two bands meet at the valence top, to within 5 meV.", "HSE06 puts the conduction bottom at M, so the electrons' masses may differ from these.", "Spin–orbit coupling may invert these bands, which would make these masses false."]}, "run_times": {"this_property": ["r²SCAN single point with band energies, 2 runs (8 atoms, 128 k-points): 10 s (bands at 1 k-point) and 13 s (bands at 40 k-points) on 4 vCPUs (Intel Xeon).", "r²SCAN single point with band energies, 5 runs (8 atoms, 128 k-points): from 4 s (bands at 249 k-points) to 20 s (bands at 173 k-points) on 16 vCPUs, summing to 44 s.", "BoltzTraP2, band interpolation and Boltzmann transport (8 atoms, 5 bands, 675 irreducible k-points): 15 s on 4 vCPUs (AMD EPYC).", "Together these used 14 vCPU-minutes."]}}